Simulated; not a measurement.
{"formula": "PaCo5P2", "space_group": "Immm", "property": "plasma frequency and Fermi velocity", "method": {"name": "r²SCAN", "program": "The DFT code and BoltzTraP2 26.3.1", "known_error": "In our tests on 28 metals, its plasma frequencies missed the measured ones by 13% in the median and were mostly too high, most of all in the magnets Fe and FeSn, at 1.7 and 2.6 times the measured."}, "notes": ["BoltzTraP2 interpolated the bands from 335 irreducible k-points. The sums over the Fermi surface are at 300 K, without spin–orbit coupling. The plasma frequency is Drude's, unscreened. All electrons are taken to have one mean free path λ, which isn't calculated. Correlations that make electrons heavier are left out.", "In reality an actinide's 5f bands are much changed by spin–orbit coupling and by correlation, which are left out, so these figures are only a rough guide wherever those bands reach the Fermi level.", "These are the figures of the magnetic order that is given, and can change much with that order.", "The remaining notes are on the crystal's structure and ground state.", "Few compounds of Pa have been made, so a missing competing phase is likelier than usual.", "r²SCAN puts the magnetic metals Cr, Fe and Co too low in energy beside many of their compounds, so one that has been made can seem unstable, most of all where that element is among its competing phases.", "DFT can miss strong correlation in the 5f bands of protactinium, so the real states at the Fermi level may be quite different."], "caution": "The crystal's structure or ground state is in some doubt; see the notes after the results.", "values": {"plasma_frequency_eV": 2.24, "rms_fermi_velocity_1e5_m_per_s": 2.26, "resistivity_times_mean_free_path_1e-16_ohm_m2": 24.4, "lowest_plasma_frequency_eV": 2.04, "highest_plasma_frequency_eV": 2.59, "resistivity_times_mean_free_path_along_best_axis_1e-16_ohm_m2": 19.2, "resistivity_times_mean_free_path_along_worst_axis_1e-16_ohm_m2": 29.3, "spin_polarisation_of_current_percent": 20}, "structure": {"cell": {"a": 3.589, "b": 6.246, "c": 8.77}, "sites": [["Pa", "2a", 0, 0, 0], ["Co", "2d", 0.5, 0, 0.5], ["Co", "8l", 0, 0.1951, 0.3539], ["P", "4j", 0.5, 0, 0.2593]], "relaxed_in": "r²SCAN", "starting_structure": "a calculated one from the Open Quantum Materials Database"}, "ground_state": {"method": "r²SCAN", "program": "dft", "energy_above_hull_meV_per_atom": 72, "magnetic_order": "ferrimagnetic", "kind_of_order_is_decided_in_this_method": false}, "notes_on_the_results": {"notes": ["The plasma frequency is 2.59 eV along a, 2.06 along c and 2.04 along b, with a root mean square of 2.24.", "The resistivity times λ is 19.2 × 10⁻¹⁶ Ω m² along a, 27.1 along c and 29.3 along b, with a harmonic mean of 24.4.", "The mean plasma frequency is 1.73 eV for the majority spin and 1.42 eV for the minority spin, which add in squares. In these sums the two spins have 0.27 and 0.19 states per eV and atom, with root-mean-square velocities of 2.28 and 2.24 × 10⁵ m/s. With one relaxation time, the current's spin polarisation is 20%, in favour of the majority spin.", "The remaining notes are on the crystal's structure and ground state.", "The magnetic order is undecided, since the lowest states are too close to rank with confidence. DFT often gives a metal weak moments that the real one lacks, so this one's may not be real."]}, "run_times": {"this_property": ["r²SCAN single point with band energies, 3 runs (8 atoms, 864 k-points, spin-polarised): from 21 s (bands at 144 k-points) to 38 s (bands at 335 k-points) on 16 vCPUs (Intel Xeon), summing to 95 s.", "BoltzTraP2, band interpolation and Boltzmann transport, 2 runs (8 atoms, 11 bands): 5 s (144 irreducible k-points) and 5 s (335 irreducible k-points) on 4 vCPUs (AMD EPYC).", "Together these used 26 vCPU-minutes."]}}